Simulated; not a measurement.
{"formula": "Y2FePuO8", "space_group": "Cmmm", "property": "refractive index and optical absorption", "method": {"name": "r²SCAN+U by independent particles, moved to HSE06's gap, without excitons, local fields, phonons or spin–orbit coupling", "program": "dft", "known_error": "We have no test on magnets, and in our tests on 54 other crystals with direct gaps over 1.2 eV, it missed the refractive index measured below the gap by 3% on average."}, "notes": ["In a magnet one shift for all transitions is crude, and those within an ion's own shell, which colour many such crystals, are missing. With Pu, spin–orbit coupling could lower the edge by anything from almost nothing to about 1.2 eV, and no value from this spectrum is corrected for that. If p, d or f levels of Pu form a band edge, spin–orbit coupling mixes them, which can brighten a weak or forbidden transition, though not one that parity forbids, and can shrink the spread between polarisations. r²SCAN+U misplaces the f levels of Pu, so the transitions from or to them are unreliable.", "Spin–orbit coupling, which is left out, splits a partly filled f shell, and may change the gap and this spectrum markedly.", "The onsets share the error of HSE06's gap. We have no test on such magnets, and in our tests on four magnetic dioxides of actinides HSE06 missed the measured gap by 0.3 eV on average.", "The remaining notes are on the crystal's structure and ground state.", "A partly filled 5f shell has several states in r²SCAN, and a calculation can end in one that is up to 0.1 eV per atom above the lowest, with another gap and another ranking of the magnetic orders.", "r²SCAN puts the filled 5f levels of plutonium too high and the empty ones too low, so the real gap may be much wider than r²SCAN's, as it was by 1.5 to 2 eV in our tests of three dioxides.", "With spin–orbit coupling a gap in r²SCAN+U is usually too narrow, so it needn't be nearer the real one than the gap without.", "r²SCAN+U can choose the wrong magnetic order, or give one to a crystal that really has none."], "caution": "Some of these results are doubtful; see the notes after them.", "values": {"refractive_index_at_long_wavelengths": 2.3, "electronic_permittivity": 5.31, "refractive_index_at_589_nm": 2.51, "refractive_index_at_589_nm_by_polarisation": {"along a": 2.5, "along b": 2.25, "along c": 2.76}, "birefringence_at_long_wavelengths": 0.34, "birefringence_at_589_nm": 0.51, "abbe_number": null, "onset_of_direct_absorption_at_1_per_μm_eV": 2.72, "onset_above_band_gap_eV": 0.0, "onset_of_direct_absorption_at_10_per_μm_eV": 2.75, "direct_absorption_at_589_nm_per_μm": 0, "efficiency_of_an_ideal_solar_cell_0.5_μm_thick_by_direct_absorption_percent": 8.4}, "structure": {"cell": {"a": 6.753, "b": 7.148, "c": 6.768}, "sites": [["Y", "4k", 0, 0, 0.2378], ["Fe", "2b", 0.5, 0, 0], ["Pu", "2c", 0.5, 0, 0.5], ["O", "4g", 0.2205, 0, 0], ["O", "4h", 0.2084, 0, 0.5], ["O", "8n", 0, 0.3199, 0.2687]], "relaxed_in": "r²SCAN+U (U = 2.5 eV on Fe)", "starting_structure": "a calculated one from the Alexandria database"}, "ground_state": {"method": "r²SCAN+U", "program": "dft", "energy_above_hull_meV_per_atom": 151, "magnetic_order": "antiferromagnetic", "kind_of_order_is_decided_in_this_method": false}, "notes_on_the_results": {"notes": ["Every transition is moved up by 1.05 eV, which makes the least direct gap 2.72 eV, as in HSE06. That is also its band gap.", "The transition across r²SCAN+U's least direct gap is forbidden or nearly so: its Kane energy 2|p|²/m is under 0.01 eV. The first transition at that point whose mean Kane energy is 1 eV or more lies 2.96 eV higher. But absorption is strong just above that gap, so the transition across the least direct gap doesn't describe the edge.", "Some polarisation reaches 1 per μm at 2.72 eV, and at 2.84 eV all of them do, a spread of 0.12 eV. By axis, it is first reached at 2.80 eV along a, 2.84 eV along b and 2.72 eV along c.", "Up to 10 eV, the mean ε₂, smoothed by 0.1 eV, has 6 peaks, of which the lowest in energy and the most prominent are 3.1 at 2.9 eV, 4.6 at 3.7 eV, 4.4 at 6.3 eV and 3.8 at 7.6 eV.", "The mean index rises by 0.3025 from 656 to 486 nm, for an Abbe number of 5.0, which doesn't count, since the crystal absorbs at or near those wavelengths.", "Sunlight (AM1.5G) offers 3.8 mA/cm² above the band gap of 2.72 eV, of which a film 500 nm thick on a mirror, with no reflection at its front, absorbs 3.8. With only the radiative loss of a perfect absorber with that gap, a film's efficiency would be 8.4%.", "The order of its spins splits polarisations that the given structure makes alike, so the spread of the onsets is unsure, and the birefringence may owe something to that order.", "The remaining notes are on the crystal's structure and ground state.", "The ground state's moments on plutonium are the spins alone, without the orbital moments that spin–orbit coupling brings. The real moments on plutonium, and their order, may be quite different, or they may vanish.", "The magnetic order is undecided, since the lowest states are too close to rank with confidence.", "The gap depends on the order: in r²SCAN+U and on the same k-points, another state, with a net moment of 6.0 μB per formula unit, has a gap that is 0.12 eV narrower."]}, "run_times": {"this_property": ["HSE06 single point with band energies, 2 runs (24 atoms, 30 k-points, bands at 9 k-points, spin-polarised): 5.7 to 7.3 min each on 16 vCPUs (AMD EPYC).", "PBEsol+U single point, 2 runs (24 atoms, 12 k-points, spin-polarised): 8 s each on 4 vCPUs (AMD EPYC).", "PBEsol+U search for the lowest filling of the orbitals (24 atoms, 12 k-points, spin-polarised, light settings): 18 s on 4 vCPUs (AMD EPYC).", "r²SCAN+U single point with independent-particle optics, 2 runs (24 atoms, 128 k-points, spin-polarised): 27 s (1 k-point for the optics, 88 empty bands) and 11 min (125 empty bands, k·p interpolation between the k-points) on 16 vCPUs (AMD EPYC).", "Together these used 6.5 vCPU-hours."]}}